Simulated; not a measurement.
{"step": "BH2* → BH* + H*", "face": "Cu(111)", "about": "Part of a network of reactions for the thermal atomic layer deposition of Cu on itself. The slab was cut from the crystal at rev-vdW-DF2's lattice (a = 3.608 Å), and is 6.2 Å thick, with its lowest 50% of atoms held. In rev-vdW-DF2's tests of this slab with Cl, CO and an adatom, a finer k-mesh than the energies' moved an energy of adsorption by up to 0.02 eV (1.4%), a wider cell (where the site was the same) by 0.03 eV (2.2%), and more held layers by 0.04 eV (3.0%), where the percentages are of those energies' mean size.", "method": "Plane-wave PAW DFT in our DFT code. rev-vdW-DF2 made the structures and vibrations, from starts that learned potentials proposed, and r²SCAN+rVV10, optB88-vdW and RPBE are single points on those structures. optB88-vdW is close kin to rev-vdW-DF2, so their agreement shows little, and RPBE has no dispersion, so it binds large fragments too weakly. A star marks what is adsorbed. Each fragment is alone in its cell on a clean face, where a film that grows is crowded and rough. Energies are electronic, with no zero-point energy unless they say so. The slab is Cu64, with its lowest 32 atoms held, in a cell of 0.90 nm² by 22.5 Å, with a dipole correction. Its k-mesh is 2×2 shifted for structures and 4×4 shifted for energies, which are extrapolated from a Gaussian smearing of 0.2 eV. Each energy had a search for lower electronic states. rev-vdW-DF2's also tested for a magnet, and the other methods have spin only where it found one. Wavenumbers are with the slab held still, so by the reduced mass the stretch of a bond to one of its atoms is too low, by up to about half where that atom is much the lighter. Reactants and products are each at their lowest found, and apart, from runs that aren't among those timed here. Atoms count as bonded within 1.22 times the sum of their covalent radii plus 0.1 Å, and hollows of different stacking aren't told apart.", "search": "The learned potential PET-MAD began 18 scans and 40 guesses with the bonds half made, and refined the lowest, which it also tried at 24 other places. Another learned potential climbed from 32 copies of the lowest tops. DFT tried 2 of the lowest paths, and a lower one may exist. Moves between sites and conformers are taken to be faster than the step. One calculator jumped between all these structures, which is the likely cause of any warning on its trajectory's energy.", "known_errors": ["Against 15 barriers of small molecules on Ru, Rh, Ir and NiAl, derived from measurements (three are those of functionals that match molecular beams, one of them RPBE), the mean absolute error was 0.41 eV (46% of the mean size) in rev-vdW-DF2, 0.50 (55%) in r²SCAN+rVV10, 0.35 (39%) in optB88-vdW and 0.16 (18%) in RPBE. On average rev-vdW-DF2 put the 7 from the gas 0.56 eV (77%) too low, the 5 splittings on the surface 0.29 eV (31%) too low and the 3 recombinations 0.28 eV (22%) too high. In rev-vdW-DF2, 29 differences between them of over 0.2 eV (0.87 on average) were 58% off, and 86% had the right sign. So rev-vdW-DF2 missed our pass mark (0.2 eV and 25%, with differences under 50% off and 85% right in sign). RPBE met it. Trends between faces are barely tested. No measured case had a halogen, a precursor or a large ligand, or was on Mo or a silicide.", "A random 162 steps were searched again on PET-MAD alone, about three times as hard and from another seed. In rev-vdW-DF2 its top was over 0.1 eV lower (about 14% of a typical barrier) in 24, and that much higher in 11. Only 10 of the lower ones were converged saddles that lead to the products, and those were at most 0.5 eV lower.", "As a test of the program alone, VASP made r²SCAN+rVV10 single points on the same structures for 1099 steps of smaller fragments without spin. Its barriers differed from our DFT code's by a mean 0.004 eV (0.6% of their mean size), and by at most 0.03."], "outcome": "The top is a saddle that was converged on DFT's forces, with a negative curvature along its mode. DFT relaxations from its two sides gave the structures before and after it. Those could stop at 0.05 eV/Å, so either may be a shelf and no true minimum.", "top_above_the_reactants_eV": {"rev-vdW-DF2": 0.51, "r²SCAN+rVV10": 0.5, "optB88-vdW": 0.55, "RPBE": 0.52, "range": "0.05 eV, 10% of their mean size (0.05 eV without RPBE)"}, "reaction_energy_eV": {"rev-vdW-DF2": 0.27, "r²SCAN+rVV10": 0.23, "optB88-vdW": 0.29, "RPBE": 0.26, "range": "0.06 eV, 23% of their mean size (0.06 eV without RPBE)", "signs": "agree"}, "rates": {"about": "By transition-state theory, at kT/h over the highest in free energy of the top and the two sides, with no tunnelling, diffusion or count of equivalent paths. Where two fragments meet, a constant is per site, and is to be multiplied by both coverages. The adsorbate's atoms vibrate harmonically on a rigid slab, with imaginary modes and those under 50 cm⁻¹ raised to that, which understates the entropy of what is loosely bound.", "°C": [200, 300, 400], "forward": {"rev-vdW-DF2_zero_point_change_to_the_top_eV": -0.08, "rev-vdW-DF2_prefactor_over_the_top_at_300_°C_per_s": "6.0e+12", "log10_rate_constant_per_s": {"rev-vdW-DF2": [8.2, 9.0, 9.6], "r²SCAN+rVV10": [8.2, 9.1, 9.7], "optB88-vdW": [7.8, 8.7, 9.3], "RPBE": [8.0, 8.9, 9.5], "range": [0.4, 0.4, 0.4], "range_without_RPBE": [0.4, 0.4, 0.4]}}, "backward": {"rev-vdW-DF2_zero_point_change_to_the_top_eV": -0.03, "rev-vdW-DF2_prefactor_over_the_top_at_300_°C_per_s": "1.1e+13", "log10_rate_constant_per_s": {"rev-vdW-DF2": [10.7, 11.2, 11.5], "r²SCAN+rVV10": [10.4, 10.9, 11.3], "optB88-vdW": [10.6, 11.0, 11.4], "RPBE": [10.5, 11.0, 11.4], "range": [0.3, 0.3, 0.2], "range_without_RPBE": [0.3, 0.3, 0.2]}}}, "in_rev-vdW-DF2": {"apart": {"BH2*": "B to 3 Cu; H to 1 Cu", "BH*": "B to 3 Cu", "H*": "H to 3 Cu"}, "along_the_path": {"before": {"eV_against_the_top_on_the_structures_mesh": -0.52, "parting_B1–H3_Å": 1.27, "bonded": "B to 3 Cu; H to 1 Cu"}, "top": {"eV_against_the_top_on_the_structures_mesh": 0.0, "parting_B1–H3_Å": 1.94, "bonded": "B to 3 Cu; H to 2 Cu"}, "after": {"eV_against_the_top_on_the_structures_mesh": -0.16, "parting_B1–H3_Å": 2.8, "bonded": "B to 3 Cu; H to 3 Cu"}}, "at_the_top": {"bonds_to_the_slab_Å": {"B1–Cu(s)": [2.0, 2.02, 2.1], "H3–Cu(s)": [1.63, 1.81]}, "own_bonds_Å": {"B1–H2": 1.2}, "bader_charge_e": -0.2, "bader_charges_e": {"B1": 0.58, "H2": -0.58, "H3": -0.2}, "work_function_eV": {"clean": 5.02, "with_it": 5.06}, "d_band_centre_of_the_bonded_atoms_when_clean_eV": -2.44, "largest_move_of_a_slab_atom_Å": 0.11, "wavenumbers_cm-1": "628i 206 322 492 513 601 720 1310 2585", "structure_Å": "B1 0.00 0.00 1.41; H2 0.01 -0.09 2.60; H3 -1.93 0.04 1.16; Cu(s) 0.25 -1.43 -0.01; Cu(s) -1.13 0.90 0.03; Cu(s) 1.41 0.83 0.09; Cu(s) -2.34 -1.35 0.08"}}, "run_times": ["a search for a fragment's poses with the learned potential PET-MAD (67 atoms): 107 s on 16 vCPUs (AMD EPYC).", "a search for a step's saddles with the learned potential PET-MAD (67 atoms): 907 s on 16 vCPUs (AMD EPYC).", "rev-vdW-DF2 search for a saddle and its ends in our DFT code, with the learned potential PET-MAD choosing the steps (67 atoms): 298 s on 16 vCPUs (AMD EPYC).", "rev-vdW-DF2 relaxation of a slab in our DFT code (64 atoms): 33 s on 16 vCPUs (AMD EPYC).", "rev-vdW-DF2 single point on a slab in our DFT code, with a search for lower electronic states, 3 runs (64 to 67 atoms): 61 to 560 s each on 16 vCPUs (AMD EPYC, Intel Xeon).", "r²SCAN+rVV10 single point on a slab in our DFT code, with a search for lower electronic states, 2 runs (64 to 67 atoms): 156 to 483 s each on 16 vCPUs (AMD EPYC, Intel Xeon).", "optB88-vdW single point on a slab in our DFT code, with a search for lower electronic states, 2 runs (64 to 67 atoms): 51 to 87 s each on 16 vCPUs (AMD EPYC, Intel Xeon).", "RPBE single point on a slab in our DFT code, with a search for lower electronic states, 2 runs (64 to 67 atoms): 42 to 91 s each on 16 vCPUs (AMD EPYC, Intel Xeon).", "searches for saddles and their ends with a learned potential, and not DFT (67 atoms): 12 s on one shared H100.", "rev-vdW-DF2 force constants of an adsorbate by finite differences in our DFT code (67 atoms): 335 s on 16 vCPUs (AMD EPYC)."]}